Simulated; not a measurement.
{"formula": "Mg3Fe3(PO4)4", "space_group": "P1", "property": "electronic permittivity and Born charges", "method": {"name": "HSE06 perturbation theory, with the ions held, on the structure from r²SCAN+U (U = 2.5 eV on Fe), in its magnetic order", "program": "dft", "known_error": "In our tests of HSE06 on 15 magnetic insulators, beside four in which it gave no value or didn't finish, the electronic permittivity was typically 6% from the measured one, and no crystal's mean error was much over 10%, except in two compounds of Eu, whose values were 20 and 51% too high."}, "notes": ["The indices and the reflectance, at normal incidence, hold well below the gap and above the vibrations, and the polarisability is by Clausius and Mossotti's relation. A single permittivity is a mean over directions, and the single index and the reflectance follow from the mean electronic permittivity. The principal indices are listed lowest first, and the birefringence is their spread.", "Tensors have x along a and y in the plane of a and b, and a Born tensor is that of the atom at its site's listed position, with a row for each direction of the field. An element's sites are numbered in the structure's order.", "The structure's stability wasn't tested in HSE06.", "The remaining notes are on the crystal's structure and ground state.", "In our tests on oxides, the gap in r²SCAN with a U missed measured ones by 0.5 eV on average, and was about as often too wide as too narrow.", "r²SCAN+U can choose the wrong magnetic order, or give one to a crystal that really has none."], "caution": "The crystal's structure or ground state is in some doubt; see the notes after the results.", "structure": {"cell": {"a": 5.141, "b": 7.62, "c": 8.31, "alpha": 90.2, "beta": 90.29, "gamma": 94.63}, "sites": [["Mg", "1a", 0, 0, 0], ["Mg", "1a", 0.0946, 0.1108, 0.6477], ["Mg", "1a", 0.503, 0.4981, 0.5016], ["Fe", "1a", 0.4134, 0.377, 0.1477], ["Fe", "1a", 0.5943, 0.6167, 0.8557], ["Fe", "1a", 0.9155, 0.8812, 0.3553], ["P", "1a", 0.0415, 0.6985, 0.6935], ["P", "1a", 0.4651, 0.7986, 0.1927], ["P", "1a", 0.5381, 0.1983, 0.8059], ["P", "1a", 0.9672, 0.2989, 0.3121], ["O", "1a", 0.0483, 0.2378, 0.1423], ["O", "1a", 0.0621, 0.8596, 0.5821], ["O", "1a", 0.1823, 0.4389, 0.3639], ["O", "1a", 0.2008, 0.8801, 0.1949], ["O", "1a", 0.3067, 0.6189, 0.6949], ["O", "1a", 0.3148, 0.0645, 0.8587], ["O", "1a", 0.4469, 0.2593, 0.6385], ["O", "1a", 0.4419, 0.6381, 0.0792], ["O", "1a", 0.5633, 0.3557, 0.9238], ["O", "1a", 0.5517, 0.7422, 0.363], ["O", "1a", 0.6812, 0.9345, 0.1361], ["O", "1a", 0.7001, 0.3762, 0.3096], ["O", "1a", 0.8011, 0.1165, 0.8016], ["O", "1a", 0.8254, 0.5621, 0.6365], ["O", "1a", 0.958, 0.7555, 0.8642], ["O", "1a", 0.9537, 0.1434, 0.4302]], "relaxed_in": "r²SCAN+U (U = 2.5 eV on Fe)", "starting_structure": "a calculated one from the Materials Project"}, "values": {"electronic_permittivity": 2.59, "refractive_index": 1.61, "principal_refractive_indices": [1.584, 1.612, 1.627], "birefringence": 0.043, "reflectance_below_the_gap": 0.054, "electronic_polarisability_Å3_per_formula_unit": 26.8, "electronic_permittivity_tensor": [[2.63, 0.05, -0.01], [0.05, 2.53, 0], [-0.01, 0, 2.6]], "born_charges_e": [{"site": "Mg1", "mean": 2.3, "tensor": [[2.2, 0.02, 0.12], [0.15, 2.3, -0.21], [-0.07, 0.19, 2.39]]}, {"site": "Mg2", "mean": 2.05, "tensor": [[2.07, 0.15, 0.04], [0.06, 1.94, 0.1], [0.23, 0.02, 2.16]]}, {"site": "Mg3", "mean": 2.3, "tensor": [[2.15, -0.03, -0.07], [0.15, 2.17, 0.21], [0.07, -0.16, 2.58]]}, {"site": "Fe1", "mean": 2.15, "tensor": [[2.32, 0.25, 0.09], [0.17, 1.85, -0.07], [-0.17, -0.03, 2.29]]}, {"site": "Fe2", "mean": 2.16, "tensor": [[2.32, 0.26, 0.07], [0.18, 1.83, -0.06], [-0.19, -0.05, 2.34]]}, {"site": "Fe3", "mean": 2.16, "tensor": [[2.34, 0.26, -0.09], [0.16, 1.87, 0.02], [0.19, -0.04, 2.28]]}, {"site": "P1", "mean": 3.47, "tensor": [[3.92, -0.19, -0.27], [-0.01, 3.23, -0.21], [0.04, -0.5, 3.26]]}, {"site": "P2", "mean": 3.46, "tensor": [[3.89, -0.17, 0.28], [-0.02, 3.41, 0.37], [0, 0.48, 3.1]]}, {"site": "P3", "mean": 3.41, "tensor": [[3.49, -0.03, 0.04], [-0.03, 3.48, 0.22], [0.08, 0.25, 3.25]]}, {"site": "P4", "mean": 3.44, "tensor": [[3.92, -0.08, -0.31], [-0.02, 3.38, -0.37], [0.07, -0.25, 3.0]]}, {"site": "O1", "mean": -1.61, "tensor": [[-1.63, -0.18, 0.35], [-0.24, -1.43, -0.26], [0.34, -0.32, -1.78]]}, {"site": "O2", "mean": -1.72, "tensor": [[-1.11, 0.03, -0.12], [0.03, -1.95, 0.55], [-0.22, 0.7, -2.09]]}, {"site": "O3", "mean": -1.65, "tensor": [[-1.96, -0.5, -0.05], [-0.54, -1.55, -0.24], [-0.11, -0.23, -1.44]]}, {"site": "O4", "mean": -1.75, "tensor": [[-2.67, 0.56, 0.23], [0.52, -1.25, 0.03], [0.35, -0.06, -1.34]]}, {"site": "O5", "mean": -1.76, "tensor": [[-2.68, 0.57, -0.21], [0.48, -1.18, -0.05], [-0.41, 0.08, -1.42]]}, {"site": "O6", "mean": -1.66, "tensor": [[-1.9, -0.55, 0.16], [-0.63, -1.67, 0.22], [0.16, 0.17, -1.4]]}, {"site": "O7", "mean": -1.6, "tensor": [[-1.37, -0.04, -0.27], [-0.07, -1.42, 0.32], [-0.39, 0.36, -2.02]]}, {"site": "O8", "mean": -1.73, "tensor": [[-1.05, 0, 0.1], [0.03, -2.17, -0.55], [0.22, -0.58, -1.97]]}, {"site": "O9", "mean": -1.72, "tensor": [[-1.01, -0.02, 0.12], [0.02, -2.15, -0.53], [0.2, -0.49, -1.99]]}, {"site": "O10", "mean": -1.63, "tensor": [[-1.64, -0.18, -0.36], [-0.23, -1.39, 0.24], [-0.38, 0.29, -1.86]]}, {"site": "O11", "mean": -1.65, "tensor": [[-1.95, -0.5, 0.07], [-0.55, -1.57, 0.25], [0.1, 0.18, -1.43]]}, {"site": "O12", "mean": -1.75, "tensor": [[-2.66, 0.53, -0.23], [0.5, -1.21, -0.03], [-0.36, 0.01, -1.38]]}, {"site": "O13", "mean": -1.67, "tensor": [[-2.35, 0.51, 0.05], [0.58, -1.35, 0.04], [0.12, -0.02, -1.32]]}, {"site": "O14", "mean": -1.63, "tensor": [[-1.94, -0.48, -0.06], [-0.5, -1.45, -0.26], [-0.09, -0.2, -1.51]]}, {"site": "O15", "mean": -1.65, "tensor": [[-1.64, -0.17, 0.35], [-0.23, -1.4, -0.26], [0.39, -0.32, -1.91]]}, {"site": "O16", "mean": -1.72, "tensor": [[-1.08, -0.03, -0.02], [0.03, -2.3, 0.53], [-0.18, 0.52, -1.78]]}]}, "ground_state": {"method": "r²SCAN+U", "program": "dft", "energy_above_hull_meV_per_atom": 7, "magnetic_order": "ferrimagnetic", "kind_of_order_is_decided_in_this_method": false}, "notes_on_the_results": {"notes": ["The remaining notes are on the crystal's structure and ground state.", "The magnetic order is undecided, since the lowest states are too close to rank with confidence."]}, "run_times": {"this_property": ["HSE06 single point (26 atoms, 8 k-points, spin-polarised): 3.5 min on 16 vCPUs (AMD EPYC).", "HSE06 DFPT permittivity and Born charges with their ground state (26 atoms, 8 k-points, further k-points of its own for the field's response, spin-polarised): 7.1 min on 16 vCPUs (AMD EPYC).", "Together these used 2.8 vCPU-hours."]}}